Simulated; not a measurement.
{"formula": "Tl2MnUTe4", "space_group": "P2/m", "property": "orbital make-up of the electronic states", "method": {"name": "r²SCAN+rVV10, with Löwdin's projections of the states", "program": "our DFT code", "known_error": "In our tests on 61 crystals, our DFT code and VASP agreed within 0.05 eV on a centre and 1 point on a share nine times in ten, but another choice of orbitals often changes a share by 10 to 60% of itself, and typically moves a centre by 0.1 eV, or by 0.3 for an early metal's d and 0.7 for a metal's p."}, "notes": ["Our DFT code projects the states on free atoms' orbitals, made orthogonal by Löwdin's method, and our own script averages over energy, so counts and shares are approximate.", "A shell's centre is the mean energy of the middle 80% of its filled states, over all its element's atoms, and its marks are the means around their 10% and 90% points. Its count includes its share of the bonds, so a formally empty shell has one too.", "Energies are from the Fermi level, and states are counted down to −12 eV, or −17 for Tl 6s, Tl 6p, U 6d, Te 5s and Te 5p. A shell may have gaps between its marks, so its centre is a mean and needn't be a level. Weight in a distant band can pull a mark far out, and the centre too.", "In reality the 5f states of U are much changed by spin–orbit coupling and by correlation, which are left out, so their figures are only a rough guide.", "Densities of states are of both spins, and are converged to about 5%, except beside narrow peaks and in dips. Those at the Fermi level are averaged over about 0.1 eV, so beside a steep edge they take in its tail.", "The rest of the states lies in shells that aren't named, such as most elements' outer s, or in no orbital, as between the atoms. Most metals' empty p shells aren't projected on, so their neighbours' counts and shares take in part of that weight.", "The d shell of U is wide enough to take in part of the neighbours' states, so its weight in the filled states and at the Fermi level can be too high.", "These states are calculated without spin–orbit coupling, which would split Te 5p and Tl 6p.", "The remaining notes are on the crystal's structure and ground state.", "A partly filled 5f shell has several states in r²SCAN, and a calculation can end in one that is up to 0.1 eV per atom above the lowest, with another gap and another ranking of the magnetic orders. In our tests, r²SCAN's volumes for metals with moments on uranium ran from 4% too small to 7% too large.", "DFT can miss strong correlation in the 5f bands of uranium, so the real states at the Fermi level may be quite different.", "r²SCAN+rVV10 can give a metal moments that are too large, or that the real one lacks, and can choose the wrong order."], "caution": "The crystal's structure or ground state is in some doubt; see the notes after the results.", "structure": {"cell": {"a": 7.405, "b": 4.341, "c": 8.463, "beta": 107.24}, "sites": [["Tl", "1a", 0, 0, 0], ["Tl", "1e", 0.5, 0.5, 0], ["Mn", "1f", 0, 0.5, 0.5], ["U", "1g", 0.5, 0, 0.5], ["Te", "2m", 0.2234, 0, 0.7025], ["Te", "2n", 0.2547, 0.5, 0.2843]], "relaxed_in": "r²SCAN+rVV10", "starting_structure": "a calculated one from the Alexandria database"}, "values": {"filled_shells": {"Tl 6s": {"electrons_per_atom": 1.9, "centre_eV": -5.36, "lower_mark_eV": -6.7, "upper_mark_eV": -1.6}, "Tl 6p": {"electrons_per_atom": 1.1, "centre_eV": null, "lower_mark_eV": null, "upper_mark_eV": -1.5}, "Mn 3d": {"electrons_per_atom": 5.4, "centre_eV": -3.78, "lower_mark_eV": -4.3, "upper_mark_eV": -2.1}, "U 6d": {"electrons_per_atom": 2.5, "centre_eV": null, "lower_mark_eV": null, "upper_mark_eV": -1.4}, "U 5f": {"electrons_per_atom": 3.0, "centre_eV": -1.06, "lower_mark_eV": -2.2, "upper_mark_eV": -0.4}, "Te 5s": {"electrons_per_atom": 1.7, "centre_eV": -11.14, "lower_mark_eV": -12.0, "upper_mark_eV": -9.1}, "Te 5p": {"electrons_per_atom": 4.4, "centre_eV": -2.66, "lower_mark_eV": -4.8, "upper_mark_eV": -1.2}}, "states_at_the_fermi_level_per_eV_per_atom": 0.23, "mean_states_per_eV_per_atom_in_ranges_from_the_fermi_level": {"−1.5 to 0 eV": 0.52, "−0.3 to 0 eV": 0.13, "0 to 0.3 eV": 0.31, "0 to 1.5 eV": 0.79}, "shares_at_the_fermi_level_percent": {"U 5f": 66, "Te 5p": 21, "Tl 6p": 4, "U 6d": 4, "Te 5s": 1, "Tl 6s": 1, "Mn 3d": 1, "the rest": 2}, "states_at_the_fermi_level_per_eV_per_atom_of_its_element": {"Tl 6s": 0.009, "Tl 6p": 0.039, "Mn 3d": 0.017, "U 6d": 0.076, "U 5f": 1.23, "Te 5s": 0.005, "Te 5p": 0.095}}, "ground_state": {"method": "r²SCAN+rVV10", "program": "our DFT code", "energy_above_hull_meV_per_atom": 27, "magnetic_order": "ferromagnetic", "kind_of_order_is_decided_in_this_method": false}, "notes_on_the_results": {"notes": ["Part of Tl 6p lies far down, among the s bands, which pull its lower mark down to −11.3 eV, and can pull its centre too, which comes out at −4.53 eV, so neither is given as a value.", "Part of U 6d lies far down, among the s bands, which pull its lower mark down to −11.1 eV, and can pull its centre too, which comes out at −3.82 eV, so neither is given as a value.", "Within 1.5 eV of the Fermi level the density of states, per eV and atom and averaged over about 0.1 eV, is highest (1.98) at +1.40 eV. Within 1.5 eV of the Fermi level it is lowest (0.084) at −0.25 eV.", "The remaining notes are on the crystal's structure and ground state.", "The ground state's moments on uranium are the spins alone, without the orbital moments that spin–orbit coupling brings. The real moments on uranium, and their order, may be quite different, and in many such metals they vanish.", "The magnetic order is undecided, since the lowest states are too close to rank with confidence."]}, "run_times": {"this_property": ["Our DFT code, r²SCAN+rVV10 single point with density of states (8 atoms, 200 k-points, 1,200-point k-mesh for the density of states, spin-polarised): 2.8 min on 16 vCPUs (Intel Xeon)."]}}